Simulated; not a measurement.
{"material": "amorphous In₆₂Zn₂₅Si₁₃ oxide", "nominal_atomic_percent": {"In": 25.41, "O": 59.02, "Si": 5.33, "Zn": 10.25}, "how_its_cells_were_made": "The learned potential PET-MAD-S 1.6 cooled 6 melts of about 101 atoms (starting temperature 3000 to 3600 K) at 66 to 220 K/ps, with its pressure corrected to DFT's, to 45% of their starting temperature, and then to 300 K in a few ps. VASP, in r²SCAN+rVV10 without spin, then relaxed each glass's atoms and volume at 0 K. Springs kept the hot anions from pairing. So fast a quench leaves more disorder than a real glass has, and the composition may really crystallise or unmix.", "cells": 6, "density": {"method": "The volume that VASP's r²SCAN+rVV10 gave after the learned potential's quench.", "known_error": "It was 4% from the measured density (root mean square) in 45 oxide glasses and dense films.", "g_per_cm3": 5.98}, "thermal_conductivity": {"method": "Calculated by the harmonic theory of Allen and Feldman, in r²SCAN+rVV10 without spin, by our plane-wave PAW DFT code. That relaxed each cell's atoms again at its volume, to 0.003 eV/Å, and found its force constants by perturbation theory, at 500 eV and Γ. They were interpolated to 4×4×4 wavevectors, with the long-ranged forces of the Born charges. A mode's diffusivity sums its couplings to the others by the heat flux, and we gave that sum's delta function a Gaussian's standard deviation of 0.98 to 1 meV, which is four spacings of the lower half of the modes. The modes have Bose–Einstein statistics, and the structure is frozen at every temperature. Anharmonicity, the long free paths of sound waves, any electrons' heat and a film's interfaces are left out.", "known_error": "It usually reads low, and it failed its check on films. For about 55 bulk oxide glasses at room temperature, it gave a median 0.8 of the measured value, and 0.65 to 1.1 for eight in ten. About a quarter of those were measured as diffusivities, which we multiplied by our own heat capacities. For 19 oxide and nitride films the median was 0.8 too, but that range was 0.5 to 1.6, and it predicted the changes between one laboratory's films no better than assuming none. In–Zn and In–Ga–Zn oxides read 0.45 to 0.75, and no oxide of Hf or Zr could be checked. Other temperatures are nearly unchecked, and the cold values can be much lower still, as Si₃N₄'s was at 100 K.", "numerical_tests": "In tests on three to fourteen oxide cells each, other k-points, a higher cutoff or HSE06 moved the value at 300 K by under 2%. Twice the atoms moved Al₂O₃'s by 2%, and SiO₂'s by −1 ± 8%. VASP's force constants, with our own sum, agreed within 3% in two cells.", "at_300_k_w_per_m_k": 0.707, "its_standard_error_over_the_cells": 0.01, "by_cell_at_300_k_w_per_m_k": {"1": 0.725, "2": 0.675, "3": 0.669, "4": 0.75, "5": 0.709, "6": 0.712}, "thermal_diffusivity_at_300_k_mm2_per_s": 0.29, "by_temperature_w_per_m_k": {"100 K": 0.419, "150 K": 0.538, "200 K": 0.617, "250 K": 0.67, "300 K": 0.707, "400 K": 0.751, "500 K": 0.774, "600 K": 0.788}}, "minimum_thermal_conductivity": {"method": "Cahill and Pohl's formula, for comparison, with the speeds of sound from Voigt's averages of VASP's r²SCAN+rVV10 elastic constants. For those a learned potential proposed how the ions follow a strain.", "known_error": "For about 75 oxides and nitrides, the value at 300 K was a median 1.0 times the measured one, and 0.7 to 1.6 for eight in ten. Such cells' Young's moduli average about a fifth under the measured ones, so the speeds are probably a tenth low.", "longitudinal_and_transverse_speeds_km_per_s": [4.95, 2.53], "at_300_k_w_per_m_k": 0.9, "at_high_temperature_w_per_m_k": 1.0}, "thermodynamics": {"method": "Our harmonic sums over the same r²SCAN+rVV10 modes of our DFT code, at constant volume.", "known_error": "They weren't checked against measurements. They leave out anharmonicity, expansion, the glass transition and the configurational entropy.", "heat_capacity_j_per_g_k": {"100 K": 0.187, "150 K": 0.268, "200 K": 0.329, "250 K": 0.375, "300 K": 0.408, "400 K": 0.451, "500 K": 0.476, "600 K": 0.492}, "vibrational_entropy_at_300_k_j_per_k_and_mole_of_atoms": 21.6, "zero_point_energy_mev_per_atom": 65.9}, "vibrations": {"method": "Our sums over the same harmonic r²SCAN+rVV10 modes and Allen–Feldman diffusivities of our DFT code, with the cells pooled. A participation ratio is 1 where all atoms share a mode's energy equally.", "known_error": "They weren't checked against measurements. In four cells of various glasses, VASP's wavenumbers agreed within about 5 cm⁻¹ (root mean square). So small a cell describes the lowest band poorly, and overstates a localised mode's participation ratio.", "columns": ["per cent of the modes", "their mean diffusivity in mm²/s", "per cent of the conductivity at 300 K", "their mean participation ratio at Γ", "per cent of the infrared intensity at Γ, by the Born charges of every cell"], "by_wavenumber_per_cm": {"0 to 100": [11.7, 0.512, 26.6, 0.26, 1.4], "100 to 200": [22.0, 0.367, 34.9, 0.34, 6.1], "200 to 300": [15.0, 0.216, 13.0, 0.34, 12.3], "300 to 400": [12.2, 0.203, 8.9, 0.26, 18.8], "400 to 500": [12.5, 0.22, 8.5, 0.26, 21.2], "500 to 600": [12.7, 0.195, 6.5, 0.24, 13.7], "600 to 700": [6.2, 0.085, 1.2, 0.09, 4.1], "700 to 800": [1.2, 0.012, 0.0, 0.03, 1.6], "800 to 900": [3.3, 0.044, 0.2, 0.05, 8.8], "900 to 1000": [2.7, 0.074, 0.2, 0.05, 9.3], "1000 to 1100": [0.7, 0.043, 0.0, 0.02, 2.7]}}, "dielectric_response": {"method": "Perturbation theory in r²SCAN+rVV10 by our DFT code, on a shifted 2×2×2 mesh, with the ions' part from the harmonic modes at Γ. One soft mode can dominate that part in a cell, so these are medians over every cell.", "known_error": "These weren't themselves checked against measurements. In 356 oxide cells both constants were a median 2% above those of a method in VASP, whose static constant erred by about 25% against measured oxides. That one was 1.6 to 1.8 times too high for five of nine films with much La or Zr, and only 0.4 to 0.6 of the four highest measured constants, those of Nb₂O₅, SrTa₂O₆, LaLuO₃ and a bismuth borate.", "electronic_dielectric_constant": 4.04, "static_dielectric_constant": 14.2, "mean_born_charges_e": {"In": 3.21, "O": -2.04, "Si": 3.26, "Zn": 2.12}}, "notes_on_the_results": {"remarks": ["1 of the 6 melts showed Bragg peaks at first, and ended amorphous only when cooled again, faster."]}, "run_times": ["r²SCAN+rVV10 relaxation, perturbation theory with a field and Allen–Feldman sums in our DFT code, 6 runs (98 to 103 atoms): 579 to 733 s each on 16 vCPUs (AMD EPYC)."]}